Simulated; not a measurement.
{"formula": "RbMgTiBr6", "space_group": "C2/c", "property": "orbital make-up of the electronic states", "method": {"name": "r²SCAN+U+rVV10 (U = 1.4 eV on Ti), with Löwdin's projections of the states", "program": "our DFT code", "known_error": "In our tests on eleven compounds of Cr to Ni, VASP's U, which acts on other orbitals than our DFT code's, gave the d states 1 to 9 points more of the valence edge, in one made the lowest empty state another band's, and moved the d states' centre up by up to 0.4 eV and the anion's p down by up to 0.6 in the five where those were compared, while another choice of orbitals often changes a share by 10 to 60% of itself."}, "notes": ["Our DFT code projects the states on free atoms' orbitals, made orthogonal by Löwdin's method, and our own script averages over energy, so counts and shares are approximate.", "A shell's centre is the mean energy of the middle 80% of its filled states, over all its element's atoms, and its marks are the means around their 10% and 90% points. Its count includes its share of the bonds, so a formally empty shell has one too.", "Energies are from the valence-band top, and states are counted down to −17 eV. A shell may have gaps between its marks, so its centre is a mean and needn't be a level. Weight in a distant band can pull a mark far out, and the centre too.", "The U lowers the filled states of the shell that it acts on and raises the empty ones, so these figures depend on its size.", "The shares of the highest filled and the lowest empty state are means over any states that are degenerate with them. Those within 0.3 eV can differ, since a flatter band nearby can outweigh that state.", "The rest of the states lies in shells that aren't named, such as most elements' outer s, or in no orbital, as between the atoms. Most metals' empty p shells aren't projected on, so their neighbours' counts and shares take in part of that weight.", "These states are calculated without spin–orbit coupling, which would split Br 4p and Rb 4p.", "The remaining notes are on the crystal's structure and ground state.", "The crystal's structure is within 0.1 Å of space group P-31c.", "In our tests on five chlorides and bromides, the gap in r²SCAN with a U was up to 1.5 eV too narrow.", "r²SCAN+U+rVV10 can choose the wrong magnetic order, or give one to a crystal that really has none.", "A U can give moments to a compound with one d electron that really has none, as it does the metal SrVO₃, and VO₂, whose ions really pair.", "With a U, an order of the d orbitals can distort a crystal far more than it really does."], "caution": "The crystal's structure or ground state is in some doubt; see the notes after the results.", "values": {"filled_shells": {"Rb 4p": {"electrons_per_atom": 6.0, "centre_eV": -10.12, "lower_mark_eV": -10.2, "upper_mark_eV": -10.1}, "Ti 3d": {"electrons_per_atom": 2.4, "centre_eV": -2.07, "lower_mark_eV": null, "upper_mark_eV": -0.1}, "Br 4p": {"electrons_per_atom": 5.6, "centre_eV": -2.4, "lower_mark_eV": -3.8, "upper_mark_eV": -1.3}}, "shares_within_0.3_eV_of_the_valence_band_top_percent": {"Ti 3d": 73, "Br 4p": 26, "the rest": 2}, "shares_within_0.3_eV_of_the_conduction_band_bottom_percent": {"Ti 3d": 87, "Br 4p": 11, "the rest": 2}, "shares_of_the_highest_filled_state_percent": {"Ti 3d": 70, "Br 4p": 30, "the rest": 1}, "shares_of_the_lowest_empty_state_percent": {"Ti 3d": 87, "Br 4p": 10, "the rest": 3}, "other_spins_edge_below_the_valence_band_top_eV": 1.14, "other_spins_edge_above_the_conduction_band_bottom_eV": 0.67, "top_and_bottom_have_opposite_spins": false}, "structure": {"cell": {"a": 6.815, "b": 11.763, "c": 15.011, "beta": 90.28}, "sites": [["Rb", "4a", 0, 0, 0], ["Mg", "4e", 0, 0.3299, 0.25], ["Ti", "4e", 0, 0.6664, 0.25], ["Br", "8f", 0.132, 0.4979, 0.8494], ["Br", "8f", 0.1786, 0.1866, 0.8498], ["Br", "8f", 0.1908, 0.1833, 0.3517]], "relaxed_in": "r²SCAN+U+rVV10 (U = 1.4 eV on Ti)", "starting_structure": "a calculated one from the Alexandria database"}, "ground_state": {"method": "r²SCAN+U+rVV10", "program": "our DFT code", "energy_above_hull_meV_per_atom": 33, "magnetic_order": "ferromagnetic", "kind_of_order_is_decided_in_this_method": false}, "notes_on_the_results": {"notes": ["Part of Ti 3d lies far down, among the s bands, which pull its lower mark down to −5.6 eV, so that isn't given as a value.", "The highest energy at which Rb 4p holds most of the states is −10.07 eV, and the next band begins 5.55 eV above that.", "The remaining notes are on the crystal's structure and ground state.", "The crystal's relaxation began in space group P-31c with 18 atoms in the primitive cell, and didn't keep that symmetry.", "The magnetic order is undecided, since the lowest states are too close to rank with confidence.", "The electrons with a U may settle in several states, and this is the lowest that a search found in this cell."]}, "run_times": {"this_property": ["Our DFT code, r²SCAN+U+rVV10 single point with density of states (18 atoms, 75 k-points, 400-point k-mesh for the density of states, spin-polarised): 2.8 min on 16 vCPUs (Intel Xeon)."]}}